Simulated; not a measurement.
{"formula": "BaCuP", "space_group": "Cmcm", "property": "band gap", "method": {"name": "HSE06, without phonons or spin–orbit coupling, but for the values that name the coupling", "program": "dft", "known_error": "In our tests on 80 compounds of Cu or Ag, HSE06 missed the measured gap by 0.35 eV on average, and was usually too narrow."}, "notes": ["The change that spin–orbit coupling makes to the gap is from HSE06 made self-consistent with it.", "Coordinates of k are in the reciprocal axes of the conventional cell."], "caution": "The crystal's structure or ground state is in some doubt; see the notes after the results.", "values": {"band_gap_eV": 0.39, "gap_type": "indirect", "valence_top_at": "zone-boundary point k = (0, 1, 0)", "conduction_bottom_at": "Γ", "least_direct_gap_eV": 0.58, "least_direct_gap_at": "Γ", "band_gap_with_spin_orbit_eV": 0.38, "least_direct_gap_with_spin_orbit_eV": 0.55}, "structure": {"cell": {"a": 4.781, "b": 14.24, "c": 4.849}, "sites": [["Ba", "4c", 0, 0.3546, 0.25], ["Cu", "4a", 0, 0, 0], ["P", "4c", 0, 0.1297, 0.25]], "relaxed_in": "r²SCAN+rVV10", "starting_structure": "a calculated one from the Alexandria database"}, "ground_state": {"method": "r²SCAN+rVV10", "program": "dft", "energy_above_hull_meV_per_atom": 29, "band_gap_eV": 0.0, "magnetic_order": "none"}, "notes_on_the_results": {"notes": ["The remaining notes are on the crystal's structure and ground state.", "The crystal lies 29 meV per atom above another structure of this formula, one from the Materials Project in space group P6_3/mmc.", "The ground state's bands, in r²SCAN+rVV10, touch or overlap only slightly, and that functional can close a real gap."]}, "run_times": {"this_property": ["HSE06 single point with band energies, 2 runs (6 atoms, 100 k-points): 16 s (bands at 1 k-point) and 24 s (bands at 4 k-points) on 16 vCPUs (AMD EPYC).", "r²SCAN+SOC single point with band energies (6 atoms, 200 k-points, with a search for the band edges over many further k-points): 10 s on 16 vCPUs (AMD EPYC).", "HSE06+SOC single point (6 atoms, 100 k-points): 2.0 min on 16 vCPUs (AMD EPYC).", "HSE06+SOC single point with band energies (6 atoms, 100 k-points, bands at 4 k-points): 2.6 min on 16 vCPUs (AMD EPYC).", "r²SCAN single point, 2 runs (6 atoms): 6 s (75 k-points) and 13 s (540 k-points) on 4 vCPUs (AMD EPYC).", "r²SCAN single point with band energies, 2 runs (6 atoms, 270 k-points): 7 s (bands at 245 k-points) and 11 s (bands at 704 k-points) on 16 vCPUs (AMD EPYC).", "r²SCAN single point with band energies (6 atoms, 270 k-points, bands at 8 k-points): 9 s on 4 vCPUs (AMD EPYC).", "Together these used 93 vCPU-minutes."]}}